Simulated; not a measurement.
{"formula": "ZrTi2SnC", "space_group": "P4/mmm", "property": "magnetic ground state among collinear orders", "method": {"name": "r²SCAN", "program": "dft", "known_error": "On metals with no moment on V to Ni or in an f shell in our tests, it told rightly whether a magnet has a net moment or is an antiferromagnet in 4 of 7, gave moments to 7 of 18 that have no magnetic order, and made weak magnets' moments several times too large. Its competing phases and elements may have used any of our builds. Put on one zero, their energies agreed within 0.13 meV per atom in nine of ten, but about one magnetic run in fifty ended in another state."}, "notes": ["The moments are spins alone, and a site's is that within a sphere whose radius is about 0.4 of its atom's shortest bond.", "The values with spin–orbit coupling rest on a further run, with no atom moved and the spins started along c. All the others leave it out."], "caution": "Some of these results are doubtful; see the notes after them.", "values": {"magnetic_order": "antiferromagnetic", "kind_of_order_is_decided_in_this_method": true, "net_moment_μB_per_formula_unit": 0.0, "site_moments_μB": {"Ti": [0.37, -0.37]}, "with_spin_orbit": {"sizes_of_spin_moments_μB": {"Ti": 0.38}}, "without_it_on_the_same_k_points": {"sizes_of_spin_moments_μB": {"Ti": 0.37}}, "list_of_orders": [{"order": "the ground state's order (spins opposed in half of the Ti–Ti pairs at 2.97 Å and none at 4.66 Å)", "energy_meV_per_magnetic_atom": -15.7}, {"order": "spins opposed in half of the Ti–Ti pairs at 2.97 Å and all at 4.66 Å (0.2 μB on Ti)", "energy_meV_per_magnetic_atom": -1.5}, {"order": "no moments", "energy_meV_per_magnetic_atom": 0}]}, "structure": {"cell": {"a": 4.223, "c": 4.64}, "sites": [["Zr", "1a", 0, 0, 0], ["Ti", "2e", 0, 0.5, 0.5], ["Sn", "1c", 0.5, 0.5, 0], ["C", "1b", 0, 0, 0.5]], "relaxed_in": "r²SCAN", "starting_structure": "a calculated one from the Alexandria database"}, "ground_state": {"method": "r²SCAN", "program": "dft", "energy_above_hull_meV_per_atom": 97}, "notes_on_the_results": {"notes": ["By their coarse meshes of k-points, the list's energies can be several meV off.", "Spins are opposed in half of the Ti–Ti pairs at 2.99 Å and in all at 4.22 Å. The spins form alternating (110) layers, 3.0 Å apart. Only some starts reach its moments, and DFT often gives such a metal moments that the real one lacks, so this one's may not be real.", "This is the lowest state found from nine collinear starts. The list's distances and energies, per Ti, are from rougher runs with fewer k-points, on the structure relaxed from parallel spins. With the two compared states relaxed and with the full k-points, this state lies 19.0 meV per Ti below the state without moments."]}}